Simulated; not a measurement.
{"formula": "Sc3In2Te6", "space_group": "C2/m", "property": "electric field gradients and quadrupole couplings", "method": {"name": "r²SCAN+rVV10", "program": "dft", "known_error": "In our tests on 74 crystals, 83 quadrupole couplings of various elements lay typically 10% from the measured ones, and within 25% four times in five, though small ones can be far off."}, "notes": ["The gradients are for atoms at rest. Vzz is the tensor's principal value of largest size. A coupling is the size of eQVzz/h, for the isotope's tabulated quadrupole moment Q (Stone, IAEA, INDC(NDS)-0833, 2021). A site's number counts its element's sites in the structure's order.", "Spin–orbit coupling is left out, which can move the gradients at and beside In and Te. In our tests it moved some heavy elements' by next to nothing, and Bi's in Bi₂Se₃ by over half."], "caution": "Some of these results are doubtful; see the notes after them.", "structure": {"cell": {"a": 7.225, "b": 12.505, "c": 7.883, "beta": 107.98}, "sites": [["Sc", "2a", 0, 0, 0], ["Sc", "4g", 0, 0.3307, 0], ["In", "4h", 0, 0.1662, 0.5], ["Te", "4i", 0.2581, 0, 0.7804], ["Te", "8j", 0.2416, 0.1671, 0.2246]], "relaxed_in": "r²SCAN+rVV10", "starting_structure": "a calculated one from the Alexandria database"}, "values": {"sites": {"Sc1": {"Vzz_1e21_V_per_m2": -1.55, "asymmetry": 0.07, "isotope": "45Sc", "quadrupole_coupling_size_MHz": 8.24, "highest_NQR_line_MHz": 1.76}, "Sc2": {"Vzz_1e21_V_per_m2": 0.78, "asymmetry": 0.75, "isotope": "45Sc", "quadrupole_coupling_size_MHz": 4.18, "highest_NQR_line_MHz": 0.841}, "In": {"Vzz_1e21_V_per_m2": -0.69, "asymmetry": 0.04, "Vzz_axis": "at 49° to its shortest bond (to Te)", "isotope": "115In", "quadrupole_coupling_size_MHz": 12.9, "highest_NQR_line_MHz": 2.16}, "Te1": {"Vzz_1e21_V_per_m2": 15.4, "asymmetry": 0.76}, "Te2": {"Vzz_1e21_V_per_m2": 13.7, "asymmetry": 0.87}}}, "ground_state": {"method": "r²SCAN+rVV10", "program": "dft", "energy_above_hull_meV_per_atom": 42, "magnetic_order": "none"}, "notes_on_the_results": {"notes": ["By Löwdin's projections, In's p orbital along the axis of Vzz holds 0.46 electrons, and the two across it 0.43 each on average. These counts move charge from anions to cations, so they compare only between sites with like neighbours, and to about 0.03 electron. In our tests an imbalance of under 0.2 electron followed the gradient poorly.", "At Sc1, Sc2, Te1 and Te2, a coarser mesh of k-points may change the gradient by up to a quarter, or by 0.04 × 10²¹ V/m² where it is small.", "Where the asymmetry is near 1, Vzz's sign and axis say little."]}, "run_times": {"this_property": ["r²SCAN+rVV10 single point with electric field gradients, 2 runs (11 atoms): 15 s (256 k-points) and 25 s (525 k-points) on 16 vCPUs (AMD EPYC).", "r²SCAN+rVV10 single point (11 atoms, 256 k-points): 24 s on 16 vCPUs (AMD EPYC).", "Together these used 17 vCPU-minutes."]}}